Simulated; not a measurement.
{"material": "amorphous Ge₃₈As₃₁Te₃₁", "nominal_atomic_percent": {"As": 31.0, "Ge": 38.0, "Te": 31.0}, "how_its_cells_were_made": "A learned potential (a NEP) cooled 6 melts of about 100 atoms (starting temperature 1200 K) at 0.7 K/ps, under 0.3 GPa, and another, PET-MAD, annealed them. VASP, in r²SCAN+rVV10 without spin, then relaxed each glass's atoms and volume at 0 K. The melts were cooled under a load, which was chosen to bring six trial glasses near their measured densities. So fast a quench leaves more disorder than a real glass has, and the composition may really crystallise or unmix.", "cell": "Number 1 of 6. One cell's values scatter about the glass's.", "atoms_in_the_cell": {"As": 30, "Ge": 37, "Te": 30}, "structure": {"method": "A learned potential's quench, last relaxed in r²SCAN+rVV10 by our DFT code.", "cubic_cell_side_angstrom": 13.902, "positions_angstrom": {"As": [[10.78, 12.45, 5.7], [5.85, 1.1, 5.09], [13.41, 10.45, 10.78], [1.36, 5.44, 11.94], [0.92, 7.78, 4.59], [1.4, 1.57, 6.22], [12.36, 12.25, 7.64], [13.66, 13.41, 4.02], [8.34, 3.32, 0.47], [6.37, 3.8, 1.95], [1.08, 4.7, 1.96], [8.75, 11.1, 6.11], [3.06, 3.3, 1.66], [7.06, 3.1, 4.25], [6.93, 7.01, 4.83], [3.14, 11.94, 5.92], [13.33, 5.55, 10.4], [13.44, 5.84, 5.34], [12.94, 9.03, 12.74], [1.91, 1.31, 0.6], [11.03, 8.44, 7.34], [8.58, 0.74, 7.13], [12.07, 1.94, 1.69], [10.2, 8.47, 5.02], [12.39, 6.4, 7.46], [5.15, 10.85, 4.85], [1.2, 1.47, 3.79], [6.32, 4.37, 7.93], [11.98, 10.68, 2.19], [13.58, 1.97, 13.6]], "Ge": [[2.97, 7.15, 5.82], [6.73, 6.26, 2.43], [8.23, 12.94, 11.96], [2.94, 6.8, 8.35], [6.54, 9.06, 10.49], [11.84, 7.04, 11.75], [5.0, 2.54, 12.2], [6.46, 1.89, 7.41], [11.69, 10.41, 4.59], [4.18, 8.3, 9.99], [8.4, 0.86, 0.19], [11.72, 5.36, 13.62], [5.27, 12.04, 9.2], [1.07, 7.62, 13.12], [12.89, 12.99, 1.67], [10.96, 13.11, 9.52], [1.34, 11.51, 4.18], [1.73, 11.44, 11.58], [10.55, 3.91, 1.37], [11.57, 6.68, 4.02], [11.43, 3.34, 8.87], [7.36, 12.39, 4.31], [7.56, 12.45, 7.81], [8.31, 4.13, 11.83], [5.92, 4.88, 5.54], [2.39, 10.16, 2.26], [6.96, 9.41, 0.32], [0.05, 4.35, 13.7], [9.83, 1.38, 9.13], [3.62, 0.53, 6.22], [9.11, 7.24, 8.35], [9.71, 11.44, 1.87], [13.25, 3.21, 3.56], [13.15, 0.64, 7.15], [1.34, 7.25, 1.79], [0.9, 3.69, 7.63], [4.78, 8.3, 4.53]], "Te": [[8.99, 4.76, 7.48], [4.16, 4.7, 13.63], [7.66, 1.72, 10.62], [9.22, 0.01, 2.67], [9.89, 4.69, 3.8], [8.53, 7.24, 0.82], [4.5, 7.7, 1.97], [5.72, 6.52, 11.17], [3.39, 4.76, 4.86], [3.26, 4.25, 8.88], [13.82, 1.83, 9.42], [12.4, 12.73, 11.67], [10.91, 3.33, 11.77], [11.58, 2.24, 5.86], [2.6, 1.4, 11.98], [3.05, 9.13, 12.28], [9.0, 11.34, 9.78], [4.39, 0.72, 8.78], [0.02, 9.95, 6.04], [0.44, 7.59, 8.98], [6.87, 8.49, 7.84], [12.45, 7.38, 1.69], [7.76, 10.0, 2.92], [4.35, 12.03, 2.69], [1.22, 11.77, 0.44], [2.65, 11.04, 8.31], [9.32, 7.29, 10.99], [9.33, 10.68, 13.33], [5.58, 12.43, 11.98], [5.71, 0.76, 0.32]]}}, "density": {"method": "The volume that VASP's r²SCAN+rVV10 gave after the learned potential's quench.", "known_error": "It was about 4% under the measured density in 32 chalcogenide glasses and films.", "g_per_cm3": 5.42}, "thermal_conductivity": {"method": "Calculated by the harmonic theory of Allen and Feldman, in r²SCAN+rVV10 without spin, by our plane-wave PAW DFT code. That relaxed the cell's atoms again at its volume, to 0.003 eV/Å, and found its force constants by perturbation theory, at 300 eV and Γ. They were interpolated to 4×4×4 wavevectors. The long-ranged forces of the Born charges are left out in this cell, where the filled and empty levels at that k-point, which may be a defect's, lie within 0.5 eV, and the levels there are smeared by 0.05 eV. A mode's diffusivity sums its couplings to the others by the heat flux, and we gave that sum's delta function a Gaussian's standard deviation of 0.41 meV, which is four spacings of the lower half of the modes. The modes have Bose–Einstein statistics, and the structure is frozen at every temperature. Anharmonicity, the long free paths of sound waves, any electrons' heat and a film's interfaces are left out.", "known_error": "It usually reads low, and it failed its check on changes. For about 35 chalcogenide glasses and films at room temperature, it gave a median of about 0.75 of the measured value, and 0.6 to 1.15 for eight in ten. Most bulk selenides read about 0.7, as did Ge₂Sb₂Te₅, the best-measured film, while one laboratory's films and two Te-rich glasses mostly read high. It followed the changes among bulk Ge–Ga–Se glasses, but among like tellurides it did worse than assuming none. Other temperatures are unchecked, and many such glasses soften or crystallise below 600 K.", "at_300_k_w_per_m_k": 0.183, "along_x_y_and_z_at_300_k_w_per_m_k": [0.193, 0.17, 0.186], "by_temperature_w_per_m_k": {"100 K": 0.166, "150 K": 0.176, "200 K": 0.18, "250 K": 0.182, "300 K": 0.183, "400 K": 0.184, "500 K": 0.184, "600 K": 0.185}}, "run_times": ["r²SCAN+rVV10 relaxation, perturbation theory and Allen–Feldman sums in our DFT code (97 atoms): 959 s on 16 vCPUs (AMD EPYC)."]}